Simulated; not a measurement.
{"formula": "Zn2SnSe4", "space_group": "I-4", "property": "second-order optical susceptibility", "method": {"name": "r²SCAN perturbation theory to third order, for the electrons at low frequency with the ions held, on the structure from r²SCAN+rVV10", "program": "The DFT code, with our own scripts for the figures over directions", "known_error": "In our tests on CdTe, ZnGeP₂, GaAs and ZnO, whose gaps in r²SCAN are under 1.5 eV, the largest entries were 1.2, 1.2, 1.35 and 3.2 times those measured with infrared light (ZnO's by Zu et al., arXiv:2304.14532), and a smaller entry was far rougher."}, "notes": ["The response has local fields but no excitons, and keeps r²SCAN's own gap, which is about 1.3 eV on its k-mesh, though a mesh can miss the band edges.", "d is half of χ⁽²⁾, in Voigt's notation with x, y and z along a, b and c. Symmetry, and Kleinman's at low frequency, gives the entries that aren't listed, and all change sign in the inverted crystal.", "A powder's d is Kurtz and Perry's root mean square over orientations, which ignores phase matching. The largest d is a size, without its sign.", "The values leave out spin–orbit coupling.", "The remaining notes are on the crystal's structure and ground state.", "The gap in r²SCAN+rVV10 is typically 20 to 30% too narrow, by our tests.", "With spin–orbit coupling a gap in r²SCAN+rVV10 is usually too narrow, so it needn't be nearer the real one than the gap without."], "structure": {"cell": {"a": 5.586, "c": 11.244}, "sites": [["Zn", "2a", 0, 0, 0], ["Zn", "2c", 0, 0.5, 0.25], ["Sn", "2b", 0, 0, 0.5], ["Se", "8g", 0.2277, 0.2586, 0.8634]], "relaxed_in": "r²SCAN+rVV10", "starting_structure": "a calculated one from the Alexandria database"}, "values": {"powder_d_pm_per_V": 43.9, "largest_d_with_pump_and_harmonic_polarised_alike_pm_per_V": 59.9, "light_polarised_for_that_d": "at θ = 55° from z and φ = 40° from x", "d_pm_per_V": {"d14": -51.2, "d31": -8.74}, "refractive_indices_for_light_polarised": {"across c": 2.688, "along c": 2.699}, "miller_ratio_pm_per_V": 0.18}, "ground_state": {"method": "r²SCAN+rVV10", "program": "dft", "energy_above_hull_meV_per_atom": 27, "magnetic_order": "none"}, "notes_on_the_results": {"notes": ["Miller's ratio is the powder's d over the cube of the mean linear susceptibility. The run bounds its own numerical error at 0.01 pm/V in an entry of d."]}, "run_times": {"this_property": ["r²SCAN DFPT Raman tensors and χ⁽²⁾ with their ground state (7 atoms, 4×4×4 k-mesh, 9×9×9 k-mesh for the density and further k-points of its own for the field's response): 9.4 min on 16 vCPUs (Intel Xeon)."]}}